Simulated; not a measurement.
{"formula": "C22H22Cl2S2", "space_group": "P-1", "property": "orbital make-up of the electronic states", "method": {"name": "r²SCAN+rVV10, with Löwdin's projections of the states", "program": "our DFT code", "known_error": "In our tests on 61 crystals, our DFT code and VASP agreed within 0.05 eV on a centre and 1 point on a share nine times in ten, but another choice of orbitals often changes a share by 10 to 60% of itself, and typically moves a centre by 0.1 eV, or by 0.3 for an early metal's d and 0.7 for a metal's p."}, "notes": ["Our DFT code projects the states on free atoms' orbitals, made orthogonal by Löwdin's method, and our own script averages over energy, so counts and shares are approximate.", "A shell's centre is the mean energy of the middle 80% of its filled states, over all its element's atoms, and its marks are the means around their 10% and 90% points. Its count includes its share of the bonds, so a formally empty shell has one too.", "Energies are from the valence-band top, and states are counted down to −12 eV, or −17 for C 2p, S 3p and Cl 3p. A shell may have gaps between its marks, so its centre is a mean and needn't be a level. Weight in a distant band can pull a mark far out, and the centre too.", "The shares of the highest filled and the lowest empty state are means over any states that are degenerate with them. Those within 0.3 eV can differ, since a flatter band nearby can outweigh that state.", "The rest of the states lies in shells that aren't named, such as most elements' outer s, or in no orbital, as between the atoms.", "The remaining notes are on the crystal's structure and ground state.", "In a crystal of molecules, the gap in r²SCAN+rVV10 was typically 35 to 45% narrower than by G₀W₀ in our tests."], "structure": {"cell": {"a": 5.223, "b": 7.706, "c": 11.87, "alpha": 100.67, "beta": 91.72, "gamma": 102.82}, "sites": [["C", "2i", 0.0732, 0.4991, 0.2976], ["C", "2i", 0.0654, 0.3753, 0.7189], ["C", "2i", 0.2332, 0.7203, 0.4593], ["C", "2i", 0.2492, 0.5477, 0.3997], ["C", "2i", 0.3003, 0.9205, 0.101], ["C", "2i", 0.2611, 0.3881, 0.8159], ["C", "2i", 0.3806, 0.8053, 0.563], ["C", "2i", 0.4257, 0.7583, 0.0887], ["C", "2i", 0.387, 0.2264, 0.8073], ["C", "2i", 0.4248, 0.4558, 0.4467], ["C", "2i", 0.4525, 0.2821, 0.3915], ["H", "2i", 0.1656, 0.9123, 0.027], ["H", "2i", 0.1899, 0.9297, 0.1777], ["H", "2i", 0.165, 0.4063, 0.8969], ["H", "2i", 0.2736, 0.632, 0.0787], ["H", "2i", 0.2341, 0.1005, 0.7985], ["H", "2i", 0.3389, 0.2158, 0.3117], ["H", "2i", 0.3628, 0.9383, 0.6062], ["H", "2i", 0.4509, 0.047, 0.1106], ["H", "2i", 0.4148, 0.513, 0.8213], ["H", "2i", 0.5333, 0.7475, 0.0108], ["H", "2i", 0.5054, 0.7857, 0.2705], ["S", "2i", 0.0149, 0.8122, 0.391], ["Cl", "2i", -0.0225, 0.699, 0.8056]], "relaxed_in": "r²SCAN+rVV10", "starting_structure": "a measured one from the Crystallography Open Database"}, "values": {"filled_shells": {"C 2p": {"electrons_per_atom": 3.1, "centre_eV": null, "lower_mark_eV": null, "upper_mark_eV": -2.1}, "H 1s": {"electrons_per_atom": 0.7, "centre_eV": -5.55, "lower_mark_eV": -10.2, "upper_mark_eV": -3.1}, "S 3p": {"electrons_per_atom": 3.9, "centre_eV": -4.14, "lower_mark_eV": -8.8, "upper_mark_eV": -1.1}, "Cl 3p": {"electrons_per_atom": 5.1, "centre_eV": -4.12, "lower_mark_eV": -7.7, "upper_mark_eV": -2.2}}, "shares_within_0.3_eV_of_the_valence_band_top_percent": {"C 2p": 83, "S 3p": 8, "Cl 3p": 5, "H 1s": 3, "the rest": 1}, "shares_within_0.3_eV_of_the_conduction_band_bottom_percent": {"C 2p": 85, "S 3p": 8, "H 1s": 3, "the rest": 4}, "shares_of_the_highest_filled_state_percent": {"C 2p": 79, "S 3p": 11, "Cl 3p": 6, "H 1s": 3, "the rest": 1}, "shares_of_the_lowest_empty_state_percent": {"C 2p": 85, "S 3p": 10, "H 1s": 2, "the rest": 3}}, "ground_state": {"method": "r²SCAN+rVV10", "program": "our DFT code", "energy_above_hull_meV_per_atom": 108, "magnetic_order": "none"}, "notes_on_the_results": {"notes": ["Part of C 2p lies far down, among the s bands, which pull its lower mark down to −11.7 eV, and can pull its centre too, which comes out at −5.73 eV, so neither is given as a value."]}, "run_times": {"this_property": ["Our DFT code, r²SCAN+rVV10 single point with density of states (48 atoms, 60 k-points, 440-point k-mesh for the density of states): 76 s on 16 vCPUs (AMD EPYC)."]}}